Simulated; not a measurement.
{"kind": "a ferroelectric domain wall's energy and its barrier to moving", "material": "BaTiO₃", "phase": "the tetragonal perovskite (P4mm), whose non-polar parent is cubic", "condition": "a bulk crystal strained across its polar axis, by −2.5% in both directions, with c relaxed, as in a film", "wall": "180° wall on (110)", "method": "Plane-wave PAW DFT at 0 K, with no applied field and no zero-point energy, in our DFT code, whose builds are named with the runs below. The main method is r²SCAN+rVV10, on whose forces the structures were relaxed. The periodic cell has 55 sites and two walls, and is 30 Å long. Its first two vectors are the single domain's, and its third was free, under that domain's own stress, so that the energies are enthalpies. The two domains were joined at a plane and relaxed, from 2 starts. The learned potential PET-MAD then relaxed 15 shaken or shifted copies of one wall, and found no other low form that passed our tests. The step is a climbing elastic band of 5 images, on which one wall moves by 2.74 Å to its next like place, everywhere at once. PET-MAD relaxed 2 starting paths, and DFT 1 of them, with steps that the potential proposed. All that was done again in r²SCAN and PBEsol, each from its own relaxed crystal. The values in LDA and HSE06 are single points on the main method's structures, which tend to agree better than separate relaxations would. In one test such points' barriers in the LDA and HSE06 changed by 15 mJ/m² with the cell's length, or about a fifth of a typical 180° wall's. Our DFT code's energies are on a 6×4×1 k-mesh through Γ, where the relaxations had it shifted, at a cutoff of 540 eV (510 in HSE06). Its search for lower electronic states was on for each of those points, which were closed shells, without spin. A real wall moves far more easily, by small nuclei and with the help of heat.", "numerical_checks": "In a few early wurtzites and PbTiO₃, VASP's wall energies and barriers on the same structures lay within 3% of these. In 19 walls a search three times as wide changed no energy by over 0.1%, and lowered no barrier by over 3.4 mJ/m² (7%). In short cells of 17 wurtzites and PbTiO₃ the RPA's wall energies lay 3 to 14% over r²SCAN's, and its barriers within 9%. In AgI, CuI and CuBr its energies were 25 to 290% higher, and its barriers up to 41%. In nine fluorites its energies lay within 3%, but for the Pbca wall's, which were about 10 mJ/m² (35 to 71%) lower, and its barriers were up to 54% higher. In longer cells GaN's values moved by under 1%, and the energy and barrier of PbTiO₃'s 90° wall by 1.5 and 11%.", "series": ["The 180° wall on (110), in bulk BaTiO₃ that is strained across its polar axis, changing the biaxial strain"], "lab_check": "No measured barrier or binding energy was found, nor any directly measured wall energy, so those are unchecked. The check on walls' widths was missed. In the main method PbTiO₃'s 90° wall has a width 2ξ of 3.5 Å, against 10 to 15 Å imaged at room temperature (65 to 77% less), and its energy of 70 mJ/m² is 40% above an estimate from those images (both as quoted in arXiv:cond-mat/0109257). Its 180° wall on SrTiO₃'s lattice goes from −90% to +90% in 1.4 cells, against 2 to 3 (arXiv:2209.01912). BaTiO₃'s 90° wall couldn't be compared, since its unstrained tetragonal phase is unstable at 0 K. PbTiO₃'s c/a is 1.086 in the main method and 1.167 in plain r²SCAN, against 1.064 at room temperature (2 and 10% more; doi:10.1107/S2052520616005114). Fe paired with an oxygen vacancy pins walls more than Nb does, as the hardening of PZT suggests (PMC5458888).", "wall_energy_mJ_per_m2": {"r²SCAN+rVV10": 32.0, "r²SCAN": 41.4, "PBEsol": 33.5, "LDA": 35.3, "HSE06": 33.7}, "barrier_to_one_step_mJ_per_m2": {"r²SCAN+rVV10": 86.6, "r²SCAN": 137.8, "PBEsol": 81.4, "LDA": 100.1, "HSE06": 110.2}, "agreement": "The methods agree on the sign of the wall's energy, and span 23% of the largest value. The methods agree on the sign of the barrier, and span 41% of the largest value.", "frame": "The wall lies in the xy plane, with the domain A above it and B below, and a step moves it upwards, so that B grows. From the non-polar parent, A's cations are shifted against its anions towards +x, and B's towards −x, and at a 90° wall both towards +z as well. A row is a line of atoms along x.", "in_r²SCAN+rVV10": {"single_domain": {"lattice_Å": {"a": 3.868, "c": 4.234}, "tensile_stress_GPa": {"a": -7.7, "c": 0.0}, "change_of_polarisation_as_the_wall_passes_by_Berry_phases_µC_per_cm2": 99.3}, "expansion_across_the_wall_pm": 1, "offset_of_A's_Ti_lattice_from_B's_along_x_and_y_pm": [31, 0], "width_2ξ_of_a_tanh_profile_Å": 3.1, "largest_polar_shift_along_y_in_the_wall_Å": 0.0, "rows_across_the_wall": {"columns": "element, height above the wall (Å), shift along x (Å) from the middle of its 12 or 6 oxygens", "rows": ["Ba -6.8 -0.163", "Ti -6.8 -0.247", "Ba -4.1 -0.165", "Ti -4.1 -0.244", "Ba -1.4 -0.084", "Ti -1.4 -0.225", "Ba 1.4 0.084", "Ti 1.4 0.225", "Ba 4.1 0.165", "Ti 4.1 0.244", "Ba 6.8 0.164", "Ti 6.8 0.247"]}, "bonds_and_charges": {"about": "An ion's neighbours are the counter-ions within 1.27 times the mean of its three shortest bonds.", "in_a_domain": {"Ba": {"ions_by_number_of_neighbours": {"12": 1}, "shortest_mean_longest_bond_Å": [2.744, 2.827, 2.969], "least_and_most_Bader_charge": [1.57, 1.57]}, "Ti": {"ions_by_number_of_neighbours": {"5": 1}, "shortest_mean_longest_bond_Å": [1.814, 1.92, 1.946], "least_and_most_Bader_charge": [2.29, 2.29]}, "O": {"least_and_most_Bader_charge": [-1.29, -1.27]}}, "within_2.9_Å_of_the_wall": {"O": {"least_and_most_Bader_charge": [-1.29, -1.27]}, "Ba": {"ions_by_number_of_neighbours": {"12": 2}, "shortest_mean_longest_bond_Å": [2.74, 2.826, 2.944], "least_and_most_Bader_charge": [1.57, 1.57]}, "Ti": {"ions_by_number_of_neighbours": {"6": 2}, "shortest_mean_longest_bond_Å": [1.824, 2.002, 2.41], "least_and_most_Bader_charge": [2.29, 2.29]}}, "the_same_at_the_top_of_the_step": {"Ba": {"ions_by_number_of_neighbours": {"12": 3}, "shortest_mean_longest_bond_Å": [2.718, 2.825, 2.964], "least_and_most_Bader_charge": [1.56, 1.56]}, "Ti": {"ions_by_number_of_neighbours": {"5": 2, "6": 1}, "shortest_mean_longest_bond_Å": [1.818, 1.948, 2.117], "least_and_most_Bader_charge": [2.29, 2.32]}, "O": {"least_and_most_Bader_charge": [-1.34, -1.27]}}}, "step": {"wall's_area_in_the_cell_Å2": 23.2, "images'_energies_meV": [0, 17, 80, 125, 97, 30, 0], "share_of_the_step's_dipole_by_formal_charges": [0.0, 0.14, 0.31, 0.5, 0.64, 0.81, 1.0], "furthest_move": "Ti, by 0.32 Å", "field_that_would_tilt_every_image_below_the_start_to_first_order_MV_per_cm": 6.6}}, "in_r²SCAN": {"lattice_Å": {"a": 3.873, "c": 4.314}, "tensile_stress_GPa": {"a": -6.8, "c": 0.0}, "change_of_polarisation_as_the_wall_passes_by_Berry_phases_µC_per_cm2": 111.7, "width_2ξ_Å": 3.0}, "in_PBEsol": {"lattice_Å": {"a": 3.856, "c": 4.219}, "tensile_stress_GPa": {"a": -7.4, "c": 0.0}, "change_of_polarisation_as_the_wall_passes_by_Berry_phases_µC_per_cm2": 101.7, "width_2ξ_Å": 3.1}, "band_edges": {"about": "On the k-mesh, with the potentials lined up in the middles of the domains.", "r²SCAN+rVV10": {"gap_of_a_single_domain_eV": 2.347, "gap_of_the_cell_with_walls_eV": 2.331, "shifts_of_its_valence_and_conduction_edges_eV": [0.0, -0.01]}, "HSE06": {"gap_of_a_single_domain_eV": 3.458, "gap_of_the_cell_with_walls_eV": 3.439, "shifts_of_its_valence_and_conduction_edges_eV": [0.0, -0.02]}}, "structure_in_r²SCAN+rVV10": {"about": "The atoms within 5.5 Å of the plane where the domains were joined, in Å.", "cell": [[4.234, 0.0, 0.0], [0.0, 5.47, 0.0], [0.0, 2.735, 30.098]], "atoms": ["O 2.168 1.244 -5.470", "O 2.168 3.979 -5.470", "Ba -0.088 2.612 -4.103", "Ti 1.951 -0.124 -4.103", "O 0.136 -0.123 -4.102", "O 2.165 3.981 -2.734", "O 2.165 1.242 -2.734", "Ba -0.053 -0.124 -1.363", "Ti 1.943 2.611 -1.371", "O 0.120 2.612 -1.376", "O 2.105 1.244 0.003", "O 2.104 3.979 0.003", "Ba 0.027 2.612 1.368", "Ti 2.265 5.347 1.376", "O -0.145 5.347 1.381", "O 2.044 3.978 2.739", "O 2.044 1.246 2.739", "Ba 0.062 5.347 4.109", "Ti 2.258 2.611 4.108", "O -0.161 2.612 4.107", "O 2.041 1.244 5.476", "O 2.041 3.979 5.476"]}, "run_times": ["r²SCAN+rVV10 relaxation of the unit cell in our DFT code, with starts or steps proposed by the learned potential PET-MAD, and its Berry phases, 2 runs (5 atoms): 33 to 35 s each on 8 vCPUs (AMD EPYC).", "r²SCAN+rVV10 relaxations and elastic bands of a clean wall in our DFT code, with starts or steps proposed by the learned potential PET-MAD (55 atoms): 791 s on 8 vCPUs (AMD EPYC).", "r²SCAN+rVV10 single points in our DFT code, with a search for lower electronic states (55 atoms): 140 s on 16 vCPUs (AMD EPYC).", "LDA single points in our DFT code, with a search for lower electronic states (55 atoms): 71 s on 8 vCPUs (AMD EPYC).", "HSE06 single points in our DFT code, with a search for lower electronic states (55 atoms): 42 s on one H200.", "r²SCAN relaxation of the unit cell in our DFT code, with starts or steps proposed by the learned potential PET-MAD, and its Berry phases, 2 runs (5 atoms): 33 to 38 s each on 8 vCPUs (AMD EPYC).", "r²SCAN relaxations and elastic bands of a clean wall in our DFT code, with starts or steps proposed by the learned potential PET-MAD (55 atoms): 704 s on 8 vCPUs (AMD EPYC).", "r²SCAN single points in our DFT code, with a search for lower electronic states (55 atoms): 187 s on 16 vCPUs (AMD EPYC).", "PBEsol relaxation of the unit cell in our DFT code, with starts or steps proposed by the learned potential PET-MAD, and its Berry phases, 2 runs (5 atoms): 43 to 46 s each on 8 vCPUs (AMD EPYC).", "PBEsol relaxations and elastic bands of a clean wall in our DFT code, with starts or steps proposed by the learned potential PET-MAD (55 atoms): 502 s on 8 vCPUs (AMD EPYC).", "PBEsol single points in our DFT code, with a search for lower electronic states (55 atoms): 59 s on 8 vCPUs (AMD EPYC)."]}